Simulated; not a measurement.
{"formula": "TaV2", "space_group": "P6_3/mmc", "property": "optical response and colour of a metal", "method": {"name": "r²SCAN", "program": "dft", "known_error": "In our tests on 21 metals, its reflectance near 633 nm missed the measured one by 4 percentage points in the median, but by 19 to 28 in copper, TiN and AuAl₂, and in an earlier test by 38 in VN."}, "notes": ["The spectrum is that of independent particles, without local fields or spin–orbit coupling. The free electrons' damping isn't calculated, but taken as 0.1 eV. The transitions between bands are smeared by 0.1 eV, and their lifetimes, which would smooth peaks and dips, are left out.", "A reflectance is a flat surface's at normal incidence, and the colour is that of its mirror reflection in daylight. They and ε are means over polarisations. The film is free-standing and has that mean ε, and the sunlight is AM1.5G. The sphere is far smaller than the wavelength, and a value for a range is a mean over photon energy.", "The lowest plasmon is taken as the first energy at which ε₁ rises through zero with an ε₂ under 2, or under 5 if that zero is sharp. The strongest peak of energy loss can lie far higher. Over 8 eV ε₁ often grazes zero, so the plasmon can be many eV wide, and another zero could have counted. Its energy hasn't been tested against measurement."], "values": {"unscreened_plasma_energy_of_free_electrons_eV": 2.57, "least_unscreened_plasma_energy_over_polarisations_eV": 2.4, "polarisation_of_plasmon_and_onset": "none, as they are those of the mean ε", "lowest_plasmon_eV": 9.8, "interband_onset_eV": null, "reflectance_percent": {"450 nm": 62, "550 nm": 64, "633 nm": 61, "650 nm": 61}, "permittivity_at_633_nm": {"ε1": 7.1, "ε2": 38}, "interband_ε2": {"0.5 eV": 64, "0.75 eV": 55, "1 eV": 49, "1.25 eV": 42, "1.5 eV": 40, "2 eV": 38, "3 eV": 19, "5 eV": 16}, "colour_CIELAB": {"L*": 84, "a*": -2, "b*": 0, "C*": 2}, "sunlight_absorbed_by_an_opaque_piece_percent": 38, "daylight_through_a_10_nm_film_percent": 10, "width_of_hyperbolic_range_eV": 0.0, "absorption_of_a_small_sphere_in_water_um2_per_um3": {"400 to 700 nm": 9.2, "700 to 1350 nm": 3.1}, "mean_interband_ε2_from_800_to_2500_nm": 48}, "structure": {"cell": {"a": 5.067, "c": 8.046}, "sites": [["Ta", "4f", "1/3", "2/3", 0.0619], ["V", "2a", 0, 0, 0], ["V", "6h", 0.8302, 0.6604, 0.25]], "relaxed_in": "r²SCAN", "starting_structure": "a calculated one from the Open Quantum Materials Database"}, "ground_state": {"method": "r²SCAN", "program": "dft", "energy_above_hull_meV_per_atom": 0, "magnetic_order": "none"}, "notes_on_the_results": {"notes": ["The free electrons' plasma energy is 2.57 eV (2.7 across c and 2.4 along c). The mean ε₁ first rises through zero at 0.49 eV, but with an ε₂ of 71 that is too damped to count as a plasmon. The lowest zero that is sharp, or has little loss, is the plasmon at 9.80 eV.", "Up to 8 eV, the mean ε₂ of the transitions between bands has a local peak of 18 at 4.6 eV. It is already over 1 at 0.3 eV, the lowest energy that is looked at, so no onset is given. A clear window, in which it stays under 1 just above the plasmon, is looked for only where the plasmon lies under 5 eV.", "Between 0.5 and 5 eV, a small sphere of it in water absorbs with its most prominent peak at 4.20 eV, where its cross-section for each volume is 32 μm² per μm³ and ε is −0.99 + 13i. The sphere's plasmon needs ε₁ near −3.5 and a small ε₂.", "From 0.3 eV, the lowest energy that is looked at, to 0.59 eV, ε₁ is negative for one polarisation and positive for another, and that is the widest of several such stretches. But to count as hyperbolic it has to be larger in size than ε₂ in both, and no such range is 0.05 eV wide. Within that stretch it comes nearest at 0.42 eV, where ε is −30 + 93i across c and 26 + 76i along c."]}, "run_times": {"this_property": ["r²SCAN single point with independent-particle optics (12 atoms, 486 k-points, 195 bands, k·p interpolation between the k-points): 1.7 min on 4 vCPUs (AMD EPYC)."]}}